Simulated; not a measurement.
{"series": "Single impacts of Kr at 50 eV on Si(100), along the normal, aimed at a point 0.1 Å from the highest atom of the first element in the host's formula", "what_changes": "the surface's ending or coverage, and with it the atoms at the aim", "about": "These values are gathered from the members' own records, and the series may have further members that aren't given here. A pair of members is compared in the methods that have both. The methods disagree on it if two put it in opposite orders, each by more than any stated margin, and it's otherwise too close to tell if one is within that margin. Signs are counted likewise. A percentage is null where the mean size is within the margin. Agreement between methods doesn't show that they're right.", "quantities": [{"quantity": "the share of its energy that the projectile takes away, in %", "methods_and_checks": ["Each value is from one trajectory of a neutral atom into a slab at rest, by Born–Oppenheimer dynamics in VASP in the functional that is named. It hasn't been checked against measurements. The periodic cells are small, which can change what leaves and the damage. Such cells were tested against much larger ones with Ar, on a learned potential. Where either cell lost an atom off its top, both lost as many in about 70%. The counts of broken bonds differed by 28% of their mean. Bonds are judged by distance."], "members": [{"member": "Si(100)-(2×1), with one Cl on each dimer atom", "note": "In r²SCAN: The Kr is reflected, and keeps 0.78 eV (1.6% of its energy). Nothing else leaves within 566 fs. Once relaxed, atoms of the slab that have moved by over 1 Å: 6 Si and 4 Cl (the deepest began 5.3 Å beneath the host's top), of which 3 took a like atom's place. The furthest move is 7.93 Å. Bonds between its remaining atoms that are broken: 11 Si–Si and 2 Si–Cl. New ones: 13 Si–Si and 3 Si–Cl (2.06 to 2.64 Å). Its own record lists a doubt.", "r²SCAN": 1.6}, {"member": "bare Si(100), with buckled dimers (p(2×2))", "note": "In r²SCAN: The Kr is still trapped at the end, and once relaxed lies 3.9 Å beneath the host's top, 2.75 Å from the nearest Si. Nothing leaves within 539 fs. Once relaxed, atoms of the slab that have moved by over 1 Å: 7 Si (the deepest began 5.5 Å beneath the host's top), of which 1 took a like atom's place. The furthest move is 6.28 Å. Bonds between its remaining atoms that are broken: 11 Si–Si. New ones: 20 Si–Si (2.34 to 2.77 Å). Its own record lists a doubt.", "r²SCAN": 0.0}]}, {"quantity": "the projectile's greatest depth beneath the top layer of Si atoms, in Å", "methods_and_checks": ["Each value is from one trajectory of a neutral atom into a slab at rest, by Born–Oppenheimer dynamics in VASP in the functional that is named. It hasn't been checked against measurements. That layer's height is the one above which the slab at rest has about one such atom per 30 Å²."], "members": [{"member": "Si(100)-(2×1), with one Cl on each dimer atom", "note": "Its highest Si, which is bonded to 3 Si and 1 Cl, lies 0.0 Å above that layer, and its highest atom of any kind 1.9 Å. Its own record lists a doubt.", "r²SCAN": 0.96}, {"member": "bare Si(100), with buckled dimers (p(2×2))", "note": "Its highest Si, which is bonded to 3 Si, lies 0.0 Å above that layer, and its highest atom of any kind 0.0 Å. Its own record lists a doubt.", "r²SCAN": 4.4}]}, {"quantity": "the greatest kinetic energy of any of the slab's atoms, in eV", "methods_and_checks": ["Each value is from one trajectory of a neutral atom into a slab at rest, by Born–Oppenheimer dynamics in VASP in the functional that is named. It hasn't been checked against measurements."], "members": [{"member": "Si(100)-(2×1), with one Cl on each dimer atom", "note": "Its own record lists a doubt.", "r²SCAN": 27.16}, {"member": "bare Si(100), with buckled dimers (p(2×2))", "note": "Its own record lists a doubt.", "r²SCAN": 30.85}]}, {"quantity": "the potential energy at the step with the greatest force on the projectile, in eV", "methods_and_checks": ["Single points in VASP on structures from one r²SCAN trajectory for each member, counted from the slab at rest and the projectile far away. All the methods share those structures, and what an impact leaves is partly chance, so their agreement doesn't make a jump between members a trend. No such energy has been checked against a measurement."], "members": [{"member": "Si(100)-(2×1), with one Cl on each dimer atom", "note": "Its own record lists a doubt.", "r²SCAN": 14.28, "r²SCAN+rVV10": 14.12, "PBEsol": 13.36, "RPBE": 14.39}, {"member": "bare Si(100), with buckled dimers (p(2×2))", "note": "Its own record lists a doubt.", "r²SCAN": 11.97, "r²SCAN+rVV10": 11.82, "PBEsol": 11.39, "RPBE": 12.52}], "agreement": {"margin": 0.2, "all methods": {"on_each_member's_sign": {"agree": 2, "disagree": 0}, "on_each_pair's_order": {"agree": 1, "disagree": 0}}, "r²SCAN+rVV10 against r²SCAN": {"on_each_member's_sign": {"agree": 2, "disagree": 0}, "on_each_pair's_order": {"agree": 1, "disagree": 0}, "mean_difference": -0.155, "mean_absolute_difference_as_percent_of_the_mean_size": 1.2, "mean_absolute_difference_in_changes_between_members_as_percent_of_their_mean_size": 0.4}, "PBEsol against r²SCAN": {"on_each_member's_sign": {"agree": 2, "disagree": 0}, "on_each_pair's_order": {"agree": 1, "disagree": 0}, "mean_difference": -0.75, "mean_absolute_difference_as_percent_of_the_mean_size": 5.7, "mean_absolute_difference_in_changes_between_members_as_percent_of_their_mean_size": 14.7}, "RPBE against r²SCAN": {"on_each_member's_sign": {"agree": 2, "disagree": 0}, "on_each_pair's_order": {"agree": 1, "disagree": 0}, "mean_difference": 0.33, "mean_absolute_difference_as_percent_of_the_mean_size": 2.5, "mean_absolute_difference_in_changes_between_members_as_percent_of_their_mean_size": 19.0}}}, {"quantity": "the lasting energy of the relaxed slab and of all that left it, in eV", "methods_and_checks": ["Single points in VASP on structures from one r²SCAN trajectory for each member, counted from the slab at rest and the projectile far away. All the methods share those structures, and what an impact leaves is partly chance, so their agreement doesn't make a jump between members a trend. No such energy has been checked against a measurement. The periodic cells are small, which can change what leaves and the damage. Such cells were tested against much larger ones with Ar, on a learned potential. Where either cell lost an atom off its top, both lost as many in about 70%. The counts of broken bonds differed by 28% of their mean. Bonds are judged by distance."], "members": [{"member": "Si(100)-(2×1), with one Cl on each dimer atom", "note": "One k-point couples the damage to its periodic images, so each method's value includes +0.75 eV, by which a shifted 2×2 mesh changes r²SCAN's on the same structures. Its own record lists a doubt.", "r²SCAN": 12.42, "r²SCAN+rVV10": 12.25, "PBEsol": 10.61, "RPBE": 11.65}, {"member": "bare Si(100), with buckled dimers (p(2×2))", "note": "One k-point couples the damage to its periodic images, so each method's value includes +1.45 eV, by which a shifted 2×2 mesh changes r²SCAN's on the same structures. Its own record lists a doubt.", "r²SCAN": 12.81, "r²SCAN+rVV10": 12.49, "PBEsol": 10.03, "RPBE": 11.91}], "agreement": {"margin": 0.3, "all methods": {"on_each_member's_sign": {"agree": 2, "disagree": 0}, "on_each_pair's_order": {"agree": 0, "disagree": 1}}, "r²SCAN+rVV10 against r²SCAN": {"on_each_member's_sign": {"agree": 2, "disagree": 0}, "on_each_pair's_order": {"agree": 0, "disagree": 0, "too_close_to_tell": 1}, "mean_difference": -0.245, "mean_absolute_difference_as_percent_of_the_mean_size": 1.9, "mean_absolute_difference_in_changes_between_members_as_percent_of_their_mean_size": 38.5}, "PBEsol against r²SCAN": {"on_each_member's_sign": {"agree": 2, "disagree": 0}, "on_each_pair's_order": {"agree": 0, "disagree": 1}, "mean_difference": -2.3, "mean_absolute_difference_as_percent_of_the_mean_size": 18.2, "mean_absolute_difference_in_changes_between_members_as_percent_of_their_mean_size": 248.7}, "RPBE against r²SCAN": {"on_each_member's_sign": {"agree": 2, "disagree": 0}, "on_each_pair's_order": {"agree": 0, "disagree": 0, "too_close_to_tell": 1}, "mean_difference": -0.835, "mean_absolute_difference_as_percent_of_the_mean_size": 6.6, "mean_absolute_difference_in_changes_between_members_as_percent_of_their_mean_size": 33.3}}}]}